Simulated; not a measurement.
{"formula": "UCr2Al20", "space_group": "Fd-3m", "property": "orbital make-up of the electronic states", "method": {"name": "r²SCAN, with Löwdin's projections of the states", "program": "our DFT code", "known_error": "In our tests on 61 crystals, our DFT code and VASP agreed within 0.05 eV on a centre and 1 point on a share nine times in ten, but another choice of orbitals often changes a share by 10 to 60% of itself, and typically moves a centre by 0.1 eV, or by 0.3 for an early metal's d and 0.7 for a metal's p."}, "notes": ["Our DFT code projects the states on free atoms' orbitals, made orthogonal by Löwdin's method, and our own script averages over energy, so counts and shares are approximate.", "A shell's centre is the mean energy of the middle 80% of its filled states, over all its element's atoms, and its marks are the means around their 10% and 90% points. Its count includes its share of the bonds, so a formally empty shell has one too.", "Energies are from the Fermi level, and states are counted down to −12 eV, or −17 for U 6d, Cr 3d and Al 3p. A shell may have gaps between its marks, so its centre is a mean and needn't be a level. Weight in a distant band can pull a mark far out, and the centre too.", "In reality the 5f states of U are much changed by spin–orbit coupling and by correlation, which are left out, so their figures are only a rough guide.", "Densities of states are of both spins, and are converged to about 5%, except beside narrow peaks and in dips. Those at the Fermi level are averaged over about 0.1 eV, so beside a steep edge they take in its tail.", "The rest of the states lies in shells that aren't named, such as most elements' outer s, or in no orbital, as between the atoms. Most metals' empty p shells aren't projected on, so their neighbours' counts and shares take in part of that weight.", "The d shell of U is wide enough to take in part of the neighbours' states, so its weight in the filled states and at the Fermi level can be too high.", "The remaining notes are on the crystal's structure and ground state.", "A partly filled 5f shell has several states in r²SCAN, and a calculation can end in one that is up to 0.1 eV per atom above the lowest, with another gap and another ranking of the magnetic orders. In our tests, r²SCAN's volumes for metals with moments on uranium ran from 4% too small to 7% too large.", "DFT can miss strong correlation in the 5f bands of uranium, so the real states at the Fermi level may be quite different.", "r²SCAN can give a metal moments that are too large, or that the real one lacks, and can choose the wrong order."], "caution": "The crystal's structure or ground state is in some doubt; see the notes after the results.", "structure": {"origin_choice": 2, "cell": {"a": 14.32}, "sites": [["U", "8a", 0.125, 0.125, 0.125], ["Cr", "16d", 0.5, 0.5, 0.5], ["Al", "16c", 0, 0, 0], ["Al", "48f", 0.4889, 0.125, 0.125], ["Al", "96g", 0.0589, 0.0589, 0.3254]], "relaxed_in": "r²SCAN", "starting_structure": "a calculated one from the Materials Project"}, "values": {"filled_shells": {"U 6d": {"electrons_per_atom": 3.2, "centre_eV": -3.35, "lower_mark_eV": -6.7, "upper_mark_eV": -0.8}, "U 5f": {"electrons_per_atom": 3.2, "centre_eV": -0.64, "lower_mark_eV": -1.8, "upper_mark_eV": -0.1}, "Cr 3d": {"electrons_per_atom": 5.6, "centre_eV": -2.2, "lower_mark_eV": -4.5, "upper_mark_eV": -0.5}, "Al 3p": {"electrons_per_atom": 2.1, "centre_eV": -4.35, "lower_mark_eV": -8.8, "upper_mark_eV": -1.0}}, "states_at_the_fermi_level_per_eV_per_atom": 0.47, "mean_states_per_eV_per_atom_in_ranges_from_the_fermi_level": {"−1.5 to 0 eV": 0.43, "−0.3 to 0 eV": 0.44, "0 to 0.3 eV": 0.39, "0 to 1.5 eV": 0.54}, "shares_at_the_fermi_level_percent": {"Al 3p": 38, "U 5f": 24, "Cr 3d": 16, "U 6d": 5, "the rest": 17}, "states_at_the_fermi_level_per_eV_per_atom_of_its_element": {"U 6d": 0.5, "U 5f": 2.53, "Cr 3d": 0.87, "Al 3p": 0.2}}, "ground_state": {"method": "r²SCAN", "program": "our DFT code", "energy_above_hull_meV_per_atom": 0, "magnetic_order": "ferromagnetic"}, "notes_on_the_results": {"notes": ["Within 1.5 eV of the Fermi level the density of states, per eV and atom and averaged over about 0.1 eV, is highest (0.75) at the upper end of that range. Within 1.5 eV of the Fermi level it is lowest (0.27) at −1.20 eV.", "The remaining notes are on the crystal's structure and ground state.", "Learned potentials relaxed some other structures of this formula and put them higher, and DFT didn't calculate them, so one may still be lower.", "The ground state's moments on uranium are the spins alone, without the orbital moments that spin–orbit coupling brings. The real moments on uranium, and their order, may be quite different, and in many such metals they vanish."]}, "run_times": {"this_property": ["Our DFT code, r²SCAN single point with density of states (46 atoms, 5×5×5 k-mesh, 8×8×8 k-mesh for the density of states, spin-polarised): 2.0 min on 16 vCPUs (AMD EPYC)."]}}